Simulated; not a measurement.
{"series": "recombinative desorption, as the site changes (reaction: I* + H* → HI(g); crystal: Si; face: (001)-2×1; cover of the other sites: H)", "what_changes": "the site", "about": "These values are gathered from the members' own records, and the series may have further members that aren't given here. A pair of members is compared in the methods that have both. The methods disagree on it if two put it in opposite orders, each by more than any stated margin, and it's otherwise too close to tell if one is within that margin. Signs are counted likewise. A percentage is null where the mean size is within the margin. Agreement between methods doesn't show that they're right.", "quantities": [{"quantity": "the largest rise on the whole way from the reactants to the products, any desorption included, in eV", "methods_and_checks": ["Plane-wave PAW DFT on slabs in VASP 6.6.1, with no zero-point terms. A learned potential proposed the structures, r²SCAN+rVV10 converged them, and any other method is a single point on those. This sort of step missed our check against measurements. Against 6 measured barriers to the desorption of H₂ from Si, Ge and diamond, and of HCl and HBr from Ge, with zero-point terms added and the lowest of our mechanisms for each, r²SCAN+rVV10 was off by 0.33 eV on average (15% of their mean size), and too high in 4. On the same structures the error was 0.34 eV (15%) in HSE06-D3(BJ), 0.43 eV (19%) in rev-vdW-DF2, 0.49 eV (21%) in RPBE. Of 8 differences over 0.3 eV between those cases, r²SCAN+rVV10 had the right sign in 8, and was off by 0.63 eV (39%) on average. Most of the references rest on desorption peaks with an assumed prefactor, and are uncertain by about 15%. The largest misses, on diamond, are each for one mechanism. These checks, and any counts of repeated searches, are from calculations in our DFT code, another code. On our DFT code's structures for 81 cases, VASP's barriers and energies differed from that code's by a mean 0.016 eV in r²SCAN+rVV10 (1.4% of their mean size), by 0.009 eV or less in HSE06-D3(BJ) and RPBE (under 1%), and by 0.031 eV in rev-vdW-DF2 (3%). In the 38 quickest of 64 cases that were repeated whole, r²SCAN+rVV10's values differed by a median 0.013 eV (1%). But three of those searches ended with another path or site, and had values up to fourfold, or 1.5 eV, apart. RPBE has no dispersion term, so can put a state that dispersion binds, as it does a large adsorbed molecule, far too high. The methods' agreement is therefore also counted without it."], "members": [{"member": "at facing atoms of two dimer rows (Si–I and Si–H)", "note": "No path was found."}, {"member": "at neighbouring atoms of two dimers in one row (Si–I and Si–H)", "note": "No saddle was found.", "r²SCAN+rVV10": 3.27, "HSE06-D3(BJ)": 3.37, "rev-vdW-DF2": 3.24, "RPBE": 2.77}, {"member": "at the two atoms of one dimer (Si–I and Si–H)", "note": "Its own record lists a doubt.", "r²SCAN+rVV10": 3.19, "HSE06-D3(BJ)": 3.26, "rev-vdW-DF2": 2.97, "RPBE": 2.68}], "agreement": {"margin": 0.03, "all methods but RPBE": {"on_each_member's_sign": {"agree": 2, "disagree": 0}, "on_each_pair's_order": {"agree": 1, "disagree": 0}}, "all methods": {"on_each_member's_sign": {"agree": 2, "disagree": 0}, "on_each_pair's_order": {"agree": 1, "disagree": 0}}, "HSE06-D3(BJ) against r²SCAN+rVV10": {"on_each_member's_sign": {"agree": 2, "disagree": 0}, "on_each_pair's_order": {"agree": 1, "disagree": 0}, "mean_difference": 0.085, "mean_absolute_difference_as_percent_of_the_mean_size": 2.6, "mean_absolute_difference_in_changes_between_members_as_percent_of_their_mean_size": 37.5}, "rev-vdW-DF2 against r²SCAN+rVV10": {"on_each_member's_sign": {"agree": 2, "disagree": 0}, "on_each_pair's_order": {"agree": 1, "disagree": 0}, "mean_difference": -0.125, "mean_absolute_difference_as_percent_of_the_mean_size": 3.9, "mean_absolute_difference_in_changes_between_members_as_percent_of_their_mean_size": 237.5}, "RPBE against r²SCAN+rVV10": {"on_each_member's_sign": {"agree": 2, "disagree": 0}, "on_each_pair's_order": {"agree": 1, "disagree": 0}, "mean_difference": -0.505, "mean_absolute_difference_as_percent_of_the_mean_size": 15.6, "mean_absolute_difference_in_changes_between_members_as_percent_of_their_mean_size": 12.5}}}, {"quantity": "the reaction energy, in eV", "methods_and_checks": ["Plane-wave PAW DFT on slabs in VASP 6.6.1, with no zero-point terms. A learned potential proposed the structures, r²SCAN+rVV10 converged them, and any other method is a single point on those. This sort of step missed our check against measurements. Against 6 measured barriers to the desorption of H₂ from Si, Ge and diamond, and of HCl and HBr from Ge, with zero-point terms added and the lowest of our mechanisms for each, r²SCAN+rVV10 was off by 0.33 eV on average (15% of their mean size), and too high in 4. On the same structures the error was 0.34 eV (15%) in HSE06-D3(BJ), 0.43 eV (19%) in rev-vdW-DF2, 0.49 eV (21%) in RPBE. Of 8 differences over 0.3 eV between those cases, r²SCAN+rVV10 had the right sign in 8, and was off by 0.63 eV (39%) on average. Most of the references rest on desorption peaks with an assumed prefactor, and are uncertain by about 15%. The largest misses, on diamond, are each for one mechanism. These checks, and any counts of repeated searches, are from calculations in our DFT code, another code. On our DFT code's structures for 81 cases, VASP's barriers and energies differed from that code's by a mean 0.016 eV in r²SCAN+rVV10 (1.4% of their mean size), by 0.009 eV or less in HSE06-D3(BJ) and RPBE (under 1%), and by 0.031 eV in rev-vdW-DF2 (3%). In the 38 quickest of 64 cases that were repeated whole, r²SCAN+rVV10's values differed by a median 0.013 eV (1%). But three of those searches ended with another path or site, and had values up to fourfold, or 1.5 eV, apart. RPBE has no dispersion term, so can put a state that dispersion binds, as it does a large adsorbed molecule, far too high. The methods' agreement is therefore also counted without it."], "members": [{"member": "at facing atoms of two dimer rows (Si–I and Si–H)", "r²SCAN+rVV10": 3.3, "HSE06-D3(BJ)": 3.41, "rev-vdW-DF2": 3.3, "RPBE": 2.82}, {"member": "at neighbouring atoms of two dimers in one row (Si–I and Si–H)", "r²SCAN+rVV10": 3.27, "HSE06-D3(BJ)": 3.37, "rev-vdW-DF2": 3.24, "RPBE": 2.77}, {"member": "at the two atoms of one dimer (Si–I and Si–H)", "note": "Its own record lists a doubt.", "r²SCAN+rVV10": 3.19, "HSE06-D3(BJ)": 3.26, "rev-vdW-DF2": 2.97, "RPBE": 2.54}], "agreement": {"margin": 0.03, "all methods but RPBE": {"on_each_member's_sign": {"agree": 3, "disagree": 0}, "on_each_pair's_order": {"agree": 2, "disagree": 0, "too_close_to_tell": 1}}, "all methods": {"on_each_member's_sign": {"agree": 3, "disagree": 0}, "on_each_pair's_order": {"agree": 2, "disagree": 0, "too_close_to_tell": 1}}, "HSE06-D3(BJ) against r²SCAN+rVV10": {"on_each_member's_sign": {"agree": 3, "disagree": 0}, "on_each_pair's_order": {"agree": 2, "disagree": 0, "too_close_to_tell": 1}, "mean_difference": 0.0933, "mean_absolute_difference_as_percent_of_the_mean_size": 2.9, "mean_absolute_difference_in_changes_between_members_as_percent_of_their_mean_size": 36.4}, "rev-vdW-DF2 against r²SCAN+rVV10": {"on_each_member's_sign": {"agree": 3, "disagree": 0}, "on_each_pair's_order": {"agree": 2, "disagree": 0, "too_close_to_tell": 1}, "mean_difference": -0.0833, "mean_absolute_difference_as_percent_of_the_mean_size": 2.6, "mean_absolute_difference_in_changes_between_members_as_percent_of_their_mean_size": 200.0}, "RPBE against r²SCAN+rVV10": {"on_each_member's_sign": {"agree": 3, "disagree": 0}, "on_each_pair's_order": {"agree": 2, "disagree": 0, "too_close_to_tell": 1}, "mean_difference": -0.543, "mean_absolute_difference_as_percent_of_the_mean_size": 16.7, "mean_absolute_difference_in_changes_between_members_as_percent_of_their_mean_size": 154.5}}}]}